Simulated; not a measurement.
{"material": "amorphous SiO₂/largely crystalline HfO₂ with an oxide layer of 75% Y and 25% Eu", "family": "dipole layers between amorphous silica and largely crystalline hafnia", "design": {"dopant": "Y", "codopant": "Eu", "share": 25}, "added_cations_1e14_per_cm2": {"Eu": 1.81, "Y": 5.44}, "method": "Learned potentials made this structure. NEP89 quenched the two films, and PET-MAD relaxed them, and then, with every mass set to 25 u, melted the middle of the stack at 5000 K, held it at 3200 K for 4.5 ps, cooled it to 1400 K in 9 ps and then to 100 K, and relaxed it. r²SCAN in VASP at 420 eV (PAW, Γ point, dipole correction) then relaxed it for up to 12 steps, towards 0.12 eV/Å. Atoms tagged 0 stayed where the potentials put them, and those tagged 2 moved as one body. A threshold shift is the vacuum step of a blank, which is the same stack with a layer of HfO₂, less this stack's. The learned potential is poor for open 4f shells, so it melted Y in place of Eu, and only the DFT relaxation tells the two apart. There Eu is trivalent, with its 4f electrons held in the core, so their levels are left out of the gap. Our DFT code has no PAW file of Eu, Gd or Yb with 4f in the core, so VASP calculated these cells. The undoped ones are our DFT code's.", "check_against_measurements": "This method missed its check: for six elements, differences between mean shifts were 0.32 V off, where 0.25 was allowed and predicting no change gives 0.44. That supports a large change's direction, and not its size. The other quantities are unchecked. No measured shift was compared for Eu. Measured with Y alone, in other stacks: −0.14 V for 0.1 nm of its oxide, and −0.22 V for 0.7 nm (Zheng et al., IEEE Transactions on Electron Devices, 2022).", "limits": "There is no silicon channel, gate metal or fixed charge, and the layer was put at the interface by hand. The potentials have no explicit long-range electrostatics. PET-MAD's energies favour large dipoles more than r²SCAN's do, so it probably exaggerates differences between layers. The slab's free faces can set its gap. The melt's height is fixed by an assumed volume for each oxide, which the added thickness mostly repeats.", "note": "This is one small glass. Its step scatters from glass to glass by 0.6 to 1.2 V, depending on the layer, so only the mean of many is a prediction. A state's shares are of its weight inside VASP's PAW spheres, and another division would give other shares.", "zero_of_the_shifts": "The blank only adds HfO₂ to HfO₂, which should shift nothing, yet its vacuum step lies 0.26 ± 0.05 V from that of the stack with no layer, for an unknown cause. So the zero of these shifts is unsure by about that much, and those from the blank were mostly more negative than the measured ones.", "threshold_shift_of_all_cells_V": {"mean": -0.601, "standard_error": 0.073, "cells": 128, "mean_from_the_stack_with_no_layer": -0.336}, "r2SCAN": {"vacuum_step_hafnia_less_silica_eV": -0.462, "slab_gap_eV": 4.094, "highest_filled_state_shares": {"O": 0.92, "Si": 0.0, "Hf": 0.05, "Y": 0.01, "Eu": 0.01}, "lowest_empty_state_shares": {"O": 0.22, "Si": 0.04, "Hf": 0.62, "Y": 0.07, "Eu": 0.05}, "threshold_shift_V": -0.306, "largest_force_left_eV_per_angstrom": 0.105, "dopants": {"Eu": {"effective_coordination_number": 5.36, "oxygen_bond_angstrom": 2.344, "share_of_its_oxygens_on_Si": 0.36, "share_of_its_oxygens_on_Hf": 0.55}, "Y": {"effective_coordination_number": 5.71, "oxygen_bond_angstrom": 2.297, "share_of_its_oxygens_on_Si": 0.48, "share_of_its_oxygens_on_Hf": 0.52}}, "Si_O_Si_bridges": 44, "oxygens_on_one_Si": 9, "O_O_bonds": 0}, "structure_from_the_learned_potentials": {"cell_angstrom": [10.5, 10.5, 29.0], "elements": "O Si Si O O Si Si O O Si O O O O O O Si Si O O O O O Si O O O O O Si O O Si Si Si O O O O O Si O Si O O Si O Si O O O O O O Si Si Si O Si O Si O O O O O Si Si Si O O O O O Hf O O O O O Hf O Hf O Hf O O O O Hf O O O O O Hf O Hf Hf O Hf O O Hf Hf O O O O Hf O O Hf O O Hf Hf O Hf Hf O Hf Hf O O O Hf O O O O Hf O Hf O O Hf Hf O O O O O O O O O O Y Eu Y Y Y Y O O Eu O O O O O Y O", "tags": "10001001011011011111001100001111101001110010110010011001110010110010011122221221212122121122222112222121121211221221121211111121211221122211111111111111111111111111", "positions_angstrom": [[1.149, 3.173, 10.848], [0.858, 0.258, 6.578], [0.683, 7.931, 6.23], [0.767, 7.976, 7.861], [6.98, 3.004, 14.1], [5.648, 7.048, 6.485], [1.409, 3.101, 6.644], [5.597, 4.991, 12.621], [6.904, 7.275, 5.433], [2.415, 9.822, 14.476], [10.417, 9.675, 12.076], [8.52, 2.298, 8.106], [3.712, 8.97, 15.059], [5.147, 10.395, 11.328], [2.857, 6.079, 7.95], [2.543, 9.773, 12.8], [2.26, 6.276, 12.049], [4.941, 1.44, 10.769], [9.284, 7.559, 11.08], [1.784, 8.974, 10.314], [10.346, 3.455, 6.385], [1.143, 9.414, 5.696], [2.294, 0.834, 14.879], [9.287, 9.18, 11.011], [4.306, 6.373, 5.829], [8.108, 4.556, 6.884], [7.948, 8.412, 7.517], [8.141, 2.042, 5.633], [7.808, 9.692, 11.486], [7.442, 2.452, 9.354], [9.589, 4.963, 11.158], [2.154, 6.207, 10.436], [5.4, 6.289, 11.656], [8.178, 8.204, 5.897], [6.281, 9.285, 11.04], [1.36, 10.481, 8.101], [1.685, 6.778, 5.703], [3.384, 1.714, 10.261], [6.363, 9.08, 9.479], [1.304, 7.521, 12.54], [8.206, 0.493, 6.186], [6.148, 6.028, 7.633], [5.581, 2.146, 13.794], [6.993, 0.261, 7.281], [1.36, 5.044, 12.666], [1.422, 9.059, 11.917], [1.627, 2.932, 8.23], [8.802, 3.104, 6.71], [9.876, 9.533, 9.542], [5.395, 8.51, 7.214], [6.852, 3.969, 9.136], [8.168, 2.362, 10.758], [4.755, 6.259, 10.117], [9.749, 0.4, 6.701], [2.838, 5.842, 6.356], [2.348, 2.92, 9.729], [8.656, 6.185, 10.566], [9.841, 3.398, 13.113], [6.639, 9.308, 7.95], [1.596, 1.596, 6.01], [0.256, 4.04, 11.937], [2.412, 4.269, 6.071], [5.814, 7.967, 11.897], [6.005, 1.616, 9.533], [9.667, 7.594, 5.707], [8.064, 9.692, 5.192], [3.363, 5.715, 9.459], [0.899, 9.18, 8.952], [7.376, 5.182, 8.202], [8.523, 6.046, 8.971], [5.739, 0.615, 14.297], [3.43, 4.117, 9.638], [4.569, 6.632, 21.997], [4.239, 8.381, 23.808], [3.09, 10.132, 23.382], [7.047, 4.882, 23.762], [8.96, 3.158, 17.991], [9.492, 8.385, 23.805], [7.09, 10.135, 21.802], [1.226, 4.031, 17.723], [0.426, 1.382, 22.276], [6.194, 2.792, 18.074], [5.683, 4.881, 22.283], [2.406, 7.997, 17.128], [3.093, 3.132, 23.38], [1.795, 4.887, 23.758], [3.296, 4.99, 19.145], [7.096, 6.626, 21.8], [0.469, 4.837, 20.106], [7.245, 10.306, 19.677], [4.566, 3.132, 21.989], [4.565, 10.135, 21.997], [9.817, 6.636, 21.992], [1.794, 1.382, 23.748], [9.491, 4.887, 23.808], [1.266, 8.51, 18.746], [3.098, 2.187, 18.732], [8.346, 6.632, 23.385], [5.681, 1.384, 22.287], [9.489, 1.378, 23.804], [8.344, 3.133, 23.39], [7.139, 8.355, 20.056], [1.841, 3.136, 21.796], [1.969, 3.569, 19.682], [2.547, 5.856, 17.316], [7.096, 3.133, 21.804], [4.547, 6.704, 17.501], [9.817, 3.136, 22.0], [3.122, 9.299, 19.178], [9.938, 1.365, 18.482], [9.81, 10.132, 21.987], [7.05, 8.382, 23.754], [9.919, 4.994, 18.258], [1.841, 10.129, 21.795], [1.845, 6.632, 21.795], [7.417, 3.216, 19.675], [5.189, 4.642, 18.145], [4.235, 1.387, 23.808], [4.316, 8.723, 17.192], [3.093, 6.631, 23.383], [5.655, 9.884, 18.517], [4.085, 0.552, 19.158], [8.526, 7.002, 20.105], [6.449, 5.085, 16.597], [8.448, 1.464, 19.993], [8.509, 4.944, 19.847], [0.432, 4.886, 22.281], [8.503, 6.715, 18.091], [1.798, 8.384, 23.752], [8.292, 0.031, 17.907], [10.274, 8.159, 20.124], [8.344, 10.131, 23.384], [7.047, 1.386, 23.763], [7.773, 6.582, 16.146], [5.894, 4.626, 20.058], [4.237, 4.878, 23.803], [0.43, 8.386, 22.277], [5.679, 8.383, 22.284], [0.376, 10.007, 17.941], [0.689, 6.607, 17.949], [5.746, 1.253, 20.211], [4.049, 0.479, 17.094], [0.68, 1.776, 19.946], [6.399, 6.825, 14.624], [8.309, 0.961, 15.397], [5.438, 2.283, 12.098], [0.179, 1.73, 16.524], [3.808, 4.197, 16.709], [7.526, 3.827, 12.163], [0.496, 6.883, 14.842], [4.825, 5.132, 14.827], [9.797, 10.009, 15.953], [2.676, 2.225, 16.428], [5.668, 8.857, 14.145], [9.119, 7.953, 15.423], [2.345, 5.882, 15.317], [9.164, 2.917, 15.348], [7.186, 5.957, 11.187], [9.352, 5.235, 15.912], [1.039, 9.022, 14.85], [6.143, 8.994, 16.206], [3.776, 6.531, 12.526], [6.467, 0.71, 16.58], [4.396, 2.921, 14.55]]}, "structure_after_r2SCAN": {"cell_angstrom": [10.5, 10.5, 29.0], "elements": "O Si Si O O Si Si O O Si O O O O O O Si Si O O O O O Si O O O O O Si O O Si Si Si O O O O O Si O Si O O Si O Si O O O O O O Si Si Si O Si O Si O O O O O Si Si Si O O O O O Hf O O O O O Hf O Hf O Hf O O O O Hf O O O O O Hf O Hf Hf O Hf O O Hf Hf O O O O Hf O O Hf O O Hf Hf O Hf Hf O Hf Hf O O O Hf O O O O Hf O Hf O O Hf Hf O O O O O O O O O O Y Eu Y Y Y Y O O Eu O O O O O Y O", "tags": "10001001011011011111001100001111101001110010110010011001110010110010011122221221212122121122222112222121121211221221121211111121211221122211111111111111111111111111", "positions_angstrom": [[1.125, 3.197, 10.828], [0.858, 0.258, 6.578], [0.683, 7.931, 6.23], [0.767, 7.976, 7.861], [6.858, 3.187, 14.026], [5.648, 7.048, 6.485], [1.409, 3.101, 6.644], [5.599, 5.049, 12.519], [6.904, 7.275, 5.433], [2.405, 10.028, 14.401], [10.433, 9.746, 12.05], [8.52, 2.298, 8.106], [3.714, 9.225, 15.012], [5.169, 10.463, 11.317], [2.857, 6.079, 7.95], [2.576, 9.869, 12.733], [2.263, 6.342, 12.054], [4.918, 1.488, 10.721], [9.314, 7.617, 11.046], [1.793, 9.002, 10.299], [10.346, 3.455, 6.385], [1.143, 9.414, 5.696], [2.256, 1.059, 14.717], [9.304, 9.239, 10.995], [4.306, 6.373, 5.829], [8.108, 4.556, 6.884], [7.948, 8.412, 7.517], [8.141, 2.042, 5.633], [7.819, 9.745, 11.45], [7.432, 2.445, 9.344], [9.613, 5.026, 11.085], [2.161, 6.27, 10.434], [5.415, 6.37, 11.596], [8.178, 8.204, 5.897], [6.293, 9.35, 11.01], [1.36, 10.481, 8.101], [1.685, 6.778, 5.703], [3.362, 1.726, 10.22], [6.345, 9.097, 9.464], [1.324, 7.597, 12.536], [8.206, 0.493, 6.186], [6.148, 6.028, 7.633], [5.473, 2.33, 13.693], [6.993, 0.261, 7.281], [1.375, 5.087, 12.62], [1.438, 9.122, 11.9], [1.627, 2.932, 8.23], [8.802, 3.104, 6.71], [9.876, 9.573, 9.516], [5.395, 8.51, 7.214], [6.852, 3.969, 9.136], [8.145, 2.346, 10.75], [4.759, 6.314, 10.065], [9.749, 0.4, 6.701], [2.838, 5.842, 6.356], [2.332, 2.942, 9.728], [8.678, 6.252, 10.525], [9.796, 3.511, 13.057], [6.639, 9.308, 7.95], [1.596, 1.596, 6.01], [0.257, 4.11, 11.898], [2.412, 4.269, 6.071], [5.798, 8.039, 11.837], [5.982, 1.629, 9.478], [9.667, 7.594, 5.707], [8.064, 9.692, 5.192], [3.355, 5.745, 9.464], [0.899, 9.18, 8.952], [7.376, 5.182, 8.202], [8.522, 6.072, 8.933], [5.651, 0.808, 14.206], [3.411, 4.146, 9.659], [4.569, 6.961, 21.765], [4.239, 8.711, 23.576], [3.09, 10.461, 23.15], [7.047, 5.211, 23.53], [8.993, 3.458, 17.825], [9.492, 8.714, 23.573], [7.09, 10.464, 21.571], [1.218, 4.344, 17.508], [0.426, 1.711, 22.044], [6.258, 3.075, 17.88], [5.683, 5.21, 22.052], [2.47, 8.2, 16.997], [3.093, 3.461, 23.148], [1.795, 5.216, 23.526], [3.303, 5.227, 18.958], [7.096, 6.955, 21.569], [0.491, 5.195, 19.861], [7.229, 10.623, 19.485], [4.566, 3.461, 21.757], [4.565, 10.464, 21.766], [9.817, 6.965, 21.76], [1.794, 1.711, 23.516], [9.491, 5.216, 23.577], [1.261, 8.777, 18.51], [3.065, 2.457, 18.541], [8.346, 6.962, 23.153], [5.681, 1.713, 22.055], [9.489, 1.707, 23.572], [8.344, 3.462, 23.158], [7.167, 8.686, 19.857], [1.841, 3.465, 21.564], [1.93, 3.849, 19.464], [2.584, 6.084, 17.159], [7.096, 3.462, 21.572], [4.59, 6.949, 17.387], [9.817, 3.465, 21.768], [3.09, 9.607, 18.956], [9.925, 1.624, 18.298], [9.81, 10.461, 21.755], [7.05, 8.711, 23.522], [9.893, 5.315, 18.035], [1.841, 10.458, 21.563], [1.845, 6.961, 21.564], [7.462, 3.531, 19.482], [5.222, 4.894, 17.96], [4.235, 1.716, 23.576], [4.348, 8.934, 17.088], [3.093, 6.96, 23.151], [5.64, 10.137, 18.35], [4.078, 0.845, 18.946], [8.52, 7.309, 19.906], [6.459, 5.364, 16.425], [8.446, 1.767, 19.799], [8.528, 5.262, 19.64], [0.432, 5.215, 22.049], [8.463, 7.044, 17.914], [1.798, 8.713, 23.52], [8.296, 0.312, 17.736], [10.299, 8.426, 19.88], [8.344, 10.461, 23.152], [7.047, 1.716, 23.531], [7.645, 6.966, 15.999], [5.934, 4.94, 19.847], [4.237, 5.207, 23.571], [0.43, 8.715, 22.045], [5.679, 8.712, 22.052], [0.382, 10.278, 17.749], [0.629, 6.905, 17.502], [5.732, 1.56, 19.987], [4.102, 0.783, 16.908], [0.661, 2.084, 19.746], [6.319, 7.045, 14.427], [8.245, 1.185, 15.221], [5.387, 2.398, 11.999], [0.133, 1.99, 16.368], [3.839, 4.438, 16.558], [7.513, 3.892, 12.084], [0.441, 7.077, 14.919], [4.775, 5.341, 14.669], [9.762, 10.294, 15.761], [2.692, 2.494, 16.218], [5.612, 9.062, 14.014], [9.009, 8.271, 15.244], [2.462, 6.102, 15.165], [9.053, 3.217, 15.304], [7.204, 6.048, 11.141], [9.268, 5.579, 15.785], [1.03, 9.245, 14.784], [6.188, 9.121, 16.081], [3.796, 6.6, 12.494], [6.445, 0.925, 16.416], [4.26, 3.109, 14.392]]}, "run_times": ["melt and quench of 2 cells with the learned potential PET-MAD, 64 runs (164 atoms): 2,312 to 5,777 s each on 4 vCPUs (AMD EPYC, Intel Xeon).", "r²SCAN relaxation in VASP, 128 runs (164 atoms): 1,114 to 4,416 s each on 16 vCPUs (AMD EPYC, Intel Xeon).", "HSE06 single point in VASP, 4 runs (164 atoms): 1,417 to 2,151 s each on 16 vCPUs (AMD EPYC)."]}